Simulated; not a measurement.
{"formula": "Nb6FeAs2", "space_group": "P-62m", "property": "magnetic ground state among collinear orders", "method": {"name": "r²SCAN", "program": "dft", "known_error": "On metals of V to Ni other than oxides and halides in our tests, it told rightly whether a magnet has a net moment or is an antiferromagnet in 82 of 96, made strong magnets' net moments 14% too large on average, and gave moments to 13 of 22 that have no magnetic order. Its competing phases and elements may have used any of our builds. Put on one zero, their energies agreed within 0.13 meV per atom in nine of ten, but about one magnetic run in fifty ended in another state."}, "notes": ["The moments are spins alone, and a site's is that within a sphere whose radius is about 0.4 of its atom's shortest bond.", "r²SCAN puts the magnetic metals Cr, Fe and Co too low in energy beside many of their compounds, so one that has been made can seem unstable, most of all where that element is among its competing phases.", "Plain r²SCAN's moments in the antiferromagnetic metals that we tested were about right where the measured ones are large, but 1 to 2 μB too high where those are about 2 μB or less. Plain r²SCAN also gives moments, small or large, to many metals that have no magnetic order."], "caution": "Some of these results are doubtful; see the notes after them.", "structure": {"cell": {"a": 7.075, "c": 3.44}, "sites": [["Nb", "3f", 0.413, 0, 0], ["Nb", "3g", 0.7512, 0, 0.5], ["Fe", "1a", 0, 0, 0], ["As", "2d", "1/3", "2/3", 0.5]], "relaxed_in": "r²SCAN", "starting_structure": "a calculated one from the Alexandria database"}, "values": {"magnetic_order": "antiferromagnetic", "kind_of_order_is_decided_in_this_method": true, "net_moment_μB_per_formula_unit": 0.0, "site_moments_μB": {"Fe": [1.03, -1.03]}, "list_of_orders": [{"order": "spins opposed in all of the Fe–Fe pairs at 3.43 Å and 1/3 at 7.08 Å", "energy_meV_per_magnetic_atom": -9.4}, {"order": "the ground state's order (spins opposed in all of the Fe–Fe pairs at 3.43 Å and none at 7.08 Å)", "energy_meV_per_magnetic_atom": -8.6}, {"order": "spins opposed in half of the Fe–Fe pairs at 3.43 Å and 2/3 at 7.08 Å (0.8 μB on Fe)", "energy_meV_per_magnetic_atom": -5.5}, {"order": "spins opposed in all of the Fe–Fe pairs at 3.43 Å and 2/3 at 7.08 Å (0.7 μB on Fe)", "energy_meV_per_magnetic_atom": -3.2}, {"order": "no moments", "energy_meV_per_magnetic_atom": 0}]}, "ground_state": {"method": "r²SCAN", "program": "dft", "energy_above_hull_meV_per_atom": 65}, "notes_on_the_results": {"notes": ["By their coarse meshes of k-points, the list's energies can be several meV off.", "Spins are opposed in all of the Fe–Fe pairs at 3.44 Å. The spins form alternating (001) layers, 3.4 Å apart.", "This is the lowest state found from 13 collinear starts. The list's distances and energies, per Fe, are from rougher runs with fewer k-points, on the structure relaxed from parallel spins. With the two compared states relaxed and with the full k-points, this state lies 14.7 meV per Fe below the state without moments. The order that is lowest in the list has no final run to set against this one, so the pattern of the opposed spins is in doubt. The list leaves out further states, from −2.4 up."]}}